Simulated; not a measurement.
{"formula": "CaFe2Sb2(PO4)6", "space_group": "R-3", "property": "phonon spectrum", "method": {"name": "harmonic phonons by finite displacements in r²SCAN+U", "program": "The DFT code for the forces and phonopy 4.13 for the interpolation, with our own scripts for the force constants and sums", "known_error": "In our tests of r²SCAN on magnetic insulators, mostly with a U, the highest optical frequency at Γ, without any longitudinal shift, was typically 1% from the measured one and at worst 35% (17 crystals), and the entropy, which lacks the spins' part, up to 22% too low (4)."}, "notes": ["The force constants are from frozen waves at 4 distinct wavevectors, on a superlattice that is at least 16 Å across.", "The LO–TO splitting is from Born charges and ε∞ found by perturbation theory with PBEsol+U, on the crystal as relaxed in PBEsol+U, with a U of 3.5 eV on Fe, so the longitudinal modes and the highest frequency are less sure than the rest.", "The optical frequencies at Γ are without the shift of the longitudinal modes.", "The sums over the modes are given whether or not the crystal survives to each temperature, and leave out anharmonicity, thermal expansion and the spins' part.", "An instability between the calculated wavevectors could be missed, as could a weak one to a uniform strain.", "The Debye temperature is that of a Debye spectrum with the same mean frequency, and can lie far from the usual one, which rests on the sound waves.", "The dispersion's lines are in the reciprocal axes of the conventional cell, and run from Γ up to the wave that doubles the primitive cell. A point with * is interpolated, which is least sure for the lowest branches, and can make a real mode imaginary. At ζ = 0 the longitudinal modes have their shift for that direction. Only the lowest and the highest modes are listed, and … stands for the rest.", "Wavevectors q are in the reciprocal axes of the conventional cell.", "The values leave out spin–orbit coupling.", "The remaining notes are on the crystal's structure and ground state.", "In our tests on oxides, the gap in r²SCAN with a U missed measured ones by 0.5 eV on average, and was about as often too wide as too narrow.", "r²SCAN+U can choose the wrong magnetic order, or give one to a crystal that really has none."], "structure": {"cell": {"a": 8.283, "c": 22.412}, "sites": [["Ca", "3a", 0, 0, 0], ["Fe", "6c", 0, 0, 0.147], ["Sb", "6c", 0, 0, 0.351], ["P", "18f", 0.0028, 0.2924, 0.7498], ["O", "18f", 0.0087, 0.8055, 0.1928], ["O", "18f", 0.0337, 0.1985, 0.0843], ["O", "18f", 0.0828, 0.2255, 0.6978], ["O", "18f", 0.0873, 0.2219, 0.4008]], "relaxed_in": "r²SCAN+U (U = 2.5 eV on Fe)", "starting_structure": "a calculated one from the Materials Project"}, "values": {"has_imaginary_modes": false, "highest_frequency_cm-1": 1297, "optical_frequencies_at_gamma_cm-1": [82, 82, 93, 93, 116, 124, 134, 134, 142, 142, 150, 150, 171, 171, 179, 184, 187, 187, 197, 211, 220, 220, 223, 223, 226, 244, 244, 245, 246, 250, 255, 269, 269, 287, 287, 302, 316, 316, 318, 325, 325, 343, 348, 348, 356, 356, 360, 369, 371, 371, 408, 408, 410, 410, 453, 454, 454, 468, 468, 473, 534, 534, 538, 538, 558, 563, 567, 567, 573, 583, 592, 592, 611, 635, 635, 656, 656, 661, 924, 924, 944, 944, 958, 985, 997, 997, 1003, 1003, 1046, 1047, 1047, 1051, 1051, 1070, 1124, 1136, 1139, 1139, 1145, 1145, 1213, 1258], "highest_longitudinal_frequency_at_gamma_cm-1": 1292, "frequencies_at_zone_boundary_cm-1": {"q = (1/2, 0, 1/2)": [58, 65, 87, 93, 94, 96, 104, 104, 112, 120, 122, 135, 139, 148, 153, 158, 167, 176, 183, 186, 194, 202, 208, 213, 220, 230, 230, 236, 239, 241, 249, 252, 252, 258, 261, 275, 280, 283, 289, 322, 325, 336, 338, 340, 342, 350, 352, 356, 357, 364, 367, 376, 379, 388, 401, 408, 408, 457, 461, 463, 463, 470, 471, 534, 538, 546, 548, 556, 558, 569, 570, 578, 578, 589, 591, 626, 635, 638, 644, 661, 662, 923, 925, 945, 954, 974, 975, 998, 1000, 1009, 1020, 1041, 1042, 1052, 1056, 1072, 1083, 1121, 1124, 1148, 1148, 1164, 1168, 1247, 1248], "q = (0, 1/2, 1)": [60, 67, 76, 81, 92, 100, 101, 109, 115, 117, 126, 131, 132, 141, 141, 159, 162, 162, 192, 196, 201, 206, 206, 221, 224, 230, 231, 237, 239, 241, 248, 251, 251, 255, 272, 278, 289, 293, 303, 316, 319, 329, 331, 333, 338, 351, 352, 354, 361, 366, 366, 376, 377, 383, 401, 402, 410, 457, 460, 463, 469, 470, 473, 532, 533, 544, 544, 556, 559, 570, 576, 578, 582, 587, 589, 625, 637, 640, 651, 654, 661, 923, 929, 944, 950, 974, 981, 1001, 1005, 1008, 1013, 1040, 1044, 1053, 1054, 1070, 1081, 1128, 1128, 1148, 1149, 1155, 1157, 1235, 1268], "q = (0, 0, 3/2)": [72, 72, 73, 73, 92, 92, 93, 106, 120, 120, 140, 140, 141, 141, 156, 181, 181, 182, 183, 183, 188, 188, 198, 219, 219, 219, 231, 234, 234, 240, 240, 255, 261, 271, 271, 275, 275, 277, 280, 325, 325, 326, 330, 331, 331, 346, 346, 350, 350, 378, 378, 387, 399, 399, 405, 412, 426, 452, 452, 454, 468, 468, 477, 539, 539, 541, 541, 557, 566, 573, 573, 576, 579, 579, 583, 632, 644, 644, 650, 650, 655, 926, 926, 944, 944, 957, 998, 998, 1001, 1001, 1033, 1043, 1044, 1044, 1055, 1055, 1098, 1135, 1137, 1137, 1146, 1146, 1152, 1210, 1297]}, "dispersion_cm-1": {"(ζ, 0, 0)": {"ζ = 0": [0, 0, 0, 82, 82, 93, 96, 116, 124, 134, 135, 142, 142, 150, 150, 171, 172, 179, 184, 187, 187, "…", 1139, 1145, 1145, 1207, 1213, 1258], "ζ = 3/4*": [59, 67, 72, 80, 88, 94, 101, 114, 119, 125, 129, 135, 137, 145, 151, "…", 1146, 1154, 1159, 1221, 1281], "ζ = 3/2": [60, 67, 76, 81, 92, 100, 101, 109, 115, 117, 126, 131, 132, 141, 141, "…", 1149, 1155, 1157, 1235, 1268]}, "(ζ, ζ, 0)": {"ζ = 0": [0, 0, 0, 82, 82, 93, 96, 116, 124, 134, 135, 142, 142, 150, 150, 171, 172, 179, 184, 187, 187, "…", 1139, 1145, 1145, 1207, 1213, 1258], "ζ = 1/3*": [65, 72, 78, 83, 90, 96, 102, 109, 112, 116, 123, 131, 135, 143, 155, "…", 1151, 1160, 1165, 1241, 1257], "ζ = 1/2": [60, 67, 76, 81, 92, 100, 101, 109, 115, 117, 126, 131, 132, 141, 141, "…", 1149, 1155, 1157, 1235, 1268]}, "(0, 0, ζ)": {"ζ = 0": [0, 0, 0, 82, 82, 93, 93, 116, 124, 134, 134, 142, 142, 150, 150, 171, 171, 179, 185, 187, 187, 197, 220, 220, 223, 223, "…", 1136, 1139, 1139, 1145, 1145, 1213, 1292], "ζ = 3/4*": [44, 44, 68, 81, 81, 90, 90, 105, 126, 126, 137, 146, 146, 150, 150, 168, 168, 182, 187, 187, 189, 193, 209, "…", 1138, 1138, 1144, 1146, 1146, 1212, 1295], "ζ = 3/2": [72, 72, 73, 73, 92, 92, 93, 106, 120, 120, 140, 140, 141, 141, 156, 181, 181, 182, 183, 183, 188, 188, 198, "…", 1137, 1137, 1146, 1146, 1152, 1210, 1297]}}, "density_of_states": {"bin_width_cm-1": 100, "percent_of_modes": [6, 14, 17, 14, 9, 11, 6, 0, 0, 7, 9, 6, 2]}, "mean_frequency_cm-1": 500, "mean_frequency_by_element_cm-1": {"Ca": 169, "Fe": 256, "Sb": 245, "P": 648, "O": 518}, "debye_temperature_of_the_mean_frequency_K": 958, "widest_gap_cm-1": 256, "branch_groups": [{"branches": 39, "range_cm-1": [0, 304], "kinetic_energy_percent": {"O": 61, "Fe": 11, "Sb": 11, "P": 10}}, {"branches": 18, "range_cm-1": [314, 426], "kinetic_energy_percent": {"O": 77}}, {"branches": 6, "range_cm-1": [452, 477], "kinetic_energy_percent": {"O": 93}}, {"branches": 12, "range_cm-1": [530, 593], "kinetic_energy_percent": {"O": 64, "P": 32}}, {"branches": 6, "range_cm-1": [611, 663], "kinetic_energy_percent": {"O": 63, "P": 32}}, {"branches": 16, "range_cm-1": [919, 1109], "kinetic_energy_percent": {"O": 77, "P": 22}}, {"branches": 8, "range_cm-1": [1121, 1297], "kinetic_energy_percent": {"O": 64, "P": 36}}], "zero_point_energy_meV_per_atom": 92.9, "vibrational_free_energy_meV_per_atom": {"50 K": 93, "100 K": 92, "200 K": 84, "298 K": 71, "600 K": -1, "1000 K": -147}, "vibrational_entropy_J_per_K_mol_atoms": {"50 K": 1.0, "100 K": 3.7, "200 K": 10.1, "298 K": 15.8, "600 K": 29.1, "1000 K": 40.6}, "isochoric_heat_capacity_J_per_K_mol_atoms": {"50 K": 2.2, "100 K": 6.2, "200 K": 12.4, "298 K": 16.1, "600 K": 21.4, "1000 K": 23.5}, "isochoric_specific_heat_at_298_K_J_per_g_K": 0.585, "mean_on_site_force_constant_N_per_m": {"Ca": 88, "Fe": 271, "Sb": 634, "P": 1005, "O": 361}, "rms_displacement_along_one_axis_at_298_K_Å": {"Ca": 0.115, "Fe": 0.071, "Sb": 0.062, "P": 0.066, "O": 0.098}, "rms_displacement_along_one_axis_at_0_K_Å": {"Ca": 0.057, "Fe": 0.039, "Sb": 0.03, "P": 0.039, "O": 0.059}, "rms_displacement_by_axis_at_298_K_Å": {"Ca": {"c": 0.072, "perpendicular to c": 0.132}, "Fe": {"c": 0.063, "perpendicular to c": 0.075}, "Sb": {"c": 0.063, "perpendicular to c": 0.061}, "P": {"c": 0.068, "perpendicular to c": 0.066}, "O": {"c": 0.102, "perpendicular to c": 0.096}}}, "ground_state": {"method": "r²SCAN+U", "program": "dft", "energy_above_hull_meV_per_atom": 0, "magnetic_order": "antiferromagnetic"}, "notes_on_the_results": {"notes": ["The zone's boundary is listed only where a wave doubles the cell. The softest mode there has 59% of its kinetic energy on O and 16% on Ca. Ca moves furthest.", "The forces are those of its calculated antiferromagnetic order at 0 K."]}, "run_times": {"this_property": ["r²SCAN+U single point, 164 runs (spin-polarised): from 29 s (35 atoms, 4×4×4 k-mesh) to 1.9 min (70 atoms, 32 k-points) on 16 vCPUs, summing to 3.4 h.", "PBEsol+U single point (35 atoms, 25 k-points, spin-polarised): 34 s on 4 vCPUs (AMD EPYC).", "PBEsol+U single point (35 atoms, 98 k-points, spin-polarised): 23 s on 16 vCPUs (AMD EPYC).", "PBEsol+U relaxation (35 atoms, 25 k-points, spin-polarised, 6 steps): 17 s on 16 vCPUs (AMD EPYC).", "PBEsol+U single point with band energies, 3 runs (35 atoms, 98 k-points, spin-polarised): from 47 s to 51 s (both of those: bands at 45 k-points) on 16 vCPUs (AMD EPYC), summing to 2.4 min.", "PBEsol+U DFPT permittivity and Born charges with their ground state (35 atoms, 50 k-points, further k-points of its own for the field's response, spin-polarised): 1.7 min on 16 vCPUs (AMD EPYC).", "phonopy, phonon spectrum and thermal properties from given force constants (35 atoms): 25 s on 4 vCPUs (Intel Xeon).", "phonopy, phonon density of states from given force constants (35 atoms): 12 s on 4 vCPUs (Intel Xeon).", "phonopy, phonon dispersion from given force constants (35 atoms): 2 s on 4 vCPUs (Intel Xeon).", "Together these used 56 vCPU-hours."]}}